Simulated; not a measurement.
{"formula": "LaTi2Rh2", "space_group": "I4/mmm", "property": "plasma frequency and Fermi velocity", "method": {"name": "r²SCAN", "program": "The DFT code and BoltzTraP2 26.3.1", "known_error": "In our tests on 28 metals, its plasma frequencies missed the measured ones by 13% in the median and were mostly too high, most of all in the magnets Fe and FeSn, at 1.7 and 2.6 times the measured."}, "notes": ["BoltzTraP2 interpolated the bands from 1224 irreducible k-points. The sums over the Fermi surface are at 300 K, without spin–orbit coupling. The plasma frequency is Drude's, unscreened. All electrons are taken to have one mean free path λ, which isn't calculated. Correlations that make electrons heavier are left out."], "values": {"plasma_frequency_eV": 3.31, "rms_fermi_velocity_1e5_m_per_s": 3.09, "resistivity_times_mean_free_path_1e-16_ohm_m2": 14.8, "lowest_plasma_frequency_eV": 2.55, "highest_plasma_frequency_eV": 3.63, "resistivity_times_mean_free_path_along_best_axis_1e-16_ohm_m2": 12.7, "resistivity_times_mean_free_path_along_worst_axis_1e-16_ohm_m2": 22.3}, "structure": {"cell": {"a": 4.302, "c": 10.768}, "sites": [["La", "2a", 0, 0, 0], ["Ti", "4d", 0, 0.5, 0.25], ["Rh", "4e", 0, 0, 0.3727]], "relaxed_in": "r²SCAN", "starting_structure": "a calculated one from the Alexandria database"}, "ground_state": {"method": "r²SCAN", "program": "dft", "energy_above_hull_meV_per_atom": 40, "magnetic_order": "none"}, "notes_on_the_results": {"notes": ["The plasma frequency is 3.63 eV in the ab plane and 2.55 along c, with a root mean square of 3.31. On their own k-mesh, these sums have 0.88 states per eV and atom at the Fermi level.", "The resistivity times λ is 12.7 × 10⁻¹⁶ Ω m² in the ab plane and 22.3 along c, with a harmonic mean of 14.8."]}, "run_times": {"this_property": ["r²SCAN single point with band energies, 5 runs (5 atoms, 512 k-points): from 14 s (bands at 89 k-points) to 25 s (bands at 320 k-points) on 4 vCPUs (AMD EPYC), summing to 94 s.", "r²SCAN single point with band energies, 2 runs (5 atoms, 512 k-points): 8 s (bands at 444 k-points) and 16 s (bands at 1,224 k-points) on 16 vCPUs (AMD EPYC).", "BoltzTraP2, band interpolation and Boltzmann transport, 4 runs (5 atoms, 5 bands): from 4 s (180 irreducible k-points) to 15 s (1,224 irreducible k-points) on 4 vCPUs (AMD EPYC), summing to 30 s.", "Together these used 15 vCPU-minutes."]}}